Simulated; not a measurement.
{"formula": "Y2(SO4)3", "space_group": "Pbcn", "property": "lattice thermal conductivity", "of": {"temperature_K": 300}, "method": {"name": "harmonic phonons by finite displacements in r²SCAN", "program": "Our DFT code for the forces and phonopy 4.13 for the interpolation, with our own scripts for the force constants and sums", "known_error": "In our tests of r²SCAN, 11 of 136 crystals with a measured structure had an imaginary mode, and in 7 crystals whose lowest mode was at 20i to 73i cm⁻¹, VASP's lay within 9 cm⁻¹ of it."}, "notes": ["Wavevectors q are in the reciprocal axes of the conventional cell.", "The remaining notes are on the crystal's structure and ground state.", "The gap in r²SCAN is typically 20 to 30% too narrow, by our tests."], "caution": "Some of these results are doubtful; see the notes after them.", "structure": {"cell": {"a": 12.822, "b": 9.248, "c": 9.335}, "sites": [["Y", "8d", 0.1177, 0.2494, 0.037], ["S", "4c", 0, 0.9667, 0.25], ["S", "8d", 0.1459, 0.3943, 0.3871], ["O", "8d", 0.0413, 0.3377, 0.4203], ["O", "8d", 0.0574, 0.1255, 0.8512], ["O", "8d", 0.0751, 0.058, 0.1722], ["O", "8d", 0.1472, 0.4477, 0.9057], ["O", "8d", 0.1733, 0.3595, 0.2378], ["O", "8d", 0.222, 0.3279, 0.4853]], "relaxed_in": "r²SCAN", "starting_structure": "a calculated one from the Materials Project"}, "values": {"conductivity_W_per_m_K": null}, "ground_state": {"method": "r²SCAN", "program": "our DFT code", "energy_above_hull_meV_per_atom": 0, "magnetic_order": "none"}, "notes_on_the_results": {"notes": ["No conductivity was calculated, since the Boltzmann equation needs every phonon to be real.", "There are imaginary modes at 1 of the 8 wavevectors that were calculated. The lowest calculated mode is 20i cm⁻¹ at q = (1/2, 1/2, 0). It has 80% of its kinetic energy on O and 13% on Y. O moves furthest. So the crystal would probably distort at 0 K, unless zero-point motion prevents it. Heat can make such a structure stable, which harmonic phonons can't show."]}, "run_times": {"this_property": ["Our DFT code, r²SCAN single point, 235 runs: from 13 s (68 atoms, 16 k-points) to 2.0 min (136 atoms, 2×2×2 k-mesh) on 16 vCPUs, summing to 4.3 h.", "Our DFT code, r²SCAN DFPT permittivity and Born charges with their ground state (68 atoms, 8 k-points, further k-points of its own for the field's response): 62 s on 16 vCPUs (Intel Xeon).", "phonopy, phonon spectrum and thermal properties from given force constants (68 atoms): 51 s on 4 vCPUs (Intel Xeon).", "phonopy, phonon density of states from given force constants (68 atoms): 3 s on 4 vCPUs (Intel Xeon).", "Together these used 69 vCPU-hours."]}}